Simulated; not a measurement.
{"material": "BaSnO₃/LaInO₃ on LaInO₃(001)", "family": "junctions of perovskite oxides", "design": {"substrate": "LaInO3", "face": "001", "first": "BaSnO3", "second": "LaInO3"}, "junction": "BaSnO₃/LaInO₃ on LaInO₃(001)", "structure": "perovskite", "substrate": "LaInO₃", "face": "(001)", "method": {"program": "dft", "version": "0.2.0 for most permittivities and relaxations of superlattices", "settings": "PAW at 520 eV. Each layer is relaxed in r²SCAN as a strained bulk crystal. Its band edges are those of a dielectric-dependent hybrid, which is PBE0 with its share of exact exchange set once to the inverse of the layer's electronic permittivity in r²SCAN. r²SCAN adds the shifts from a finer k-mesh and from spin–orbit coupling. The potentials at the atoms of an r²SCAN superlattice line up the two layers, whose middles are held while the interfaces relax, and the barriers are the mean of its two interfaces'."}, "check_against_measurements": {"summary": "The barrier for holes was compared with five measured junctions (Schafranek et al., 2011; Treske et al., 2015; Baniecki et al., 2017; Kim et al., 2019; Hoffmann et al., 2026), which are too few for a verdict. Two of the five are photoemission values that their authors think 0.3 and 0.4 eV too small, and two more junctions were left out since laboratories disagree. Its mean error was 0.58 eV in a value, more than the measured values' mean size of 0.34 eV, and 0.43 eV in a change between two junctions, which beats predicting no change (0.73 eV) only through one of the five. Two barriers calculated as 1.1 eV were measured as 0.16 and 0.30 eV, and one calculated as −0.54 eV as 0.15 eV. HSE06, which hadn't been chosen beforehand, did better on the same five, with 0.37 eV in a value and 0.16 eV in a change. The barrier for electrons did worse than predicting no change, with a mean error of 1.2 eV on six junctions, whose values were derived from valence offsets and gaps, or from tunnelling fits that their authors call underestimates (Kim et al., 2017 and 2019; Cho et al., 2021). Alloys and the gaps are unchecked.", "properties": {"barrier for holes": {"bar": "missed, with too few cases, an error in a change of 0.43 eV, against a bar of 0.35 and 0.73 for predicting no change, and an error in a value of 0.58 eV, against a bar of 0.17", "least_change_taken_as_resolved": "0.75 eV"}}, "failed": {"barrier for electrons": "an error in a change of 0.83 eV, against a bar of 0.13 and 0.27 for predicting no change"}}, "warnings": "An alloy is one small ordered cell, the interfaces are undoped, and the atoms don't vibrate. Whether a layer could be grown, or would relax its strain, separate or take another structure, is untested. Each bulk layer keeps a centre of inversion, so a ferroelectric is calculated unpolarised. The superlattice's free planes can polarise. In five junctions with a titanate, barring their moves in the plane changed the r²SCAN line-up by up to 0.05 eV. Relaxed in the DFT code's r²SCAN, eleven alloys' lattice constants lay from 0.1% below to 0.8% above the interpolated ones, so an alloy's strains can be out by that much. Two B cations in equal amounts are in rock-salt order, whose gap may be far from a random alloy's. The layers share an AO plane at one interface and a BO₂ plane at the other, and the barriers are the mean of the two. Those planes leave no charge even where the cations' valences differ, so any electron gas is left out.", "definitions": "The barrier for electrons is the second layer's conduction edge less the first's, and that for holes is the first's valence edge less the second's. Of the four methods, the last is the result, and the only one that the check against measurements speaks of. The substrate only sets the lattice in the plane. Strain is positive under tension, against a lattice that in an alloy is interpolated linearly between calculated ones.", "barriers_from_the_first_layer_into_the_second_eV": {"r²SCAN": {"electrons": 2.249, "holes": -0.34}, "HSE06": {"electrons": 2.301, "holes": -0.525}, "dielectric-dependent hybrid": {"electrons": 2.293, "holes": -0.552}, "that hybrid with spin–orbit coupling": {"electrons": 2.29, "holes": -0.551}}, "calculated_alignment": "staggered (type II)", "layers": [{"material": "BaSnO₃", "is_an_ordered_model_of_an_alloy": false, "strains_along_the_cell_vectors_in_the_plane_percent": [-0.05, -0.05], "principal_strains_in_the_plane_percent": [-0.05, -0.05], "strain_along_the_growth_percent": 0.04, "mean_bonds_A": {"Sn–O": 2.065}, "mean_B_O_B_angles_degrees": {"in the plane": 180.0, "across the plane": 180.0}, "electronic_permittivity_r2scan": 4.34, "share_of_exact_exchange": 0.23, "orbitals_of_the_edges_r2scan": {"valence": {"O 2p": 1.0}, "conduction": {"O 2s": 0.264, "Sn 5s": 0.685, "Ba 5s": 0.006, "Ba 6s": 0.045}}, "gap_eV": {"r²SCAN": 1.575, "HSE06": 2.523, "dielectric-dependent hybrid": 3.039, "that hybrid with spin–orbit coupling": 3.041}, "structure_before_relaxing_A": {"symbols": ["O", "O", "O", "O", "O", "O", "O", "O", "O", "O", "O", "O", "Sn", "Sn", "Sn", "Sn", "Ba", "Ba", "Ba", "Ba"], "cell": [[5.839, 0.0, 0.0], [0.0, 5.839, 0.0], [0.0, 0.0, 8.264547]], "positions": [[1.313775, 1.605725, -0.20661], [4.233275, 1.313775, 0.20661], [1.605725, 4.525225, -0.20661], [4.525225, 4.233275, 0.20661], [0.291956, 0.0, 2.066137], [2.627544, 2.9195, 2.066137], [1.313775, 1.605725, 4.338883], [4.233275, 1.313775, 3.925664], [1.605725, 4.525225, 4.338883], [4.525225, 4.233275, 3.925664], [-0.291956, 0.0, 6.19841], [3.211456, 2.9195, 6.19841], [0.0, 0.0, 0.0], [2.9195, 2.9195, 0.0], [0.0, 0.0, 4.132273], [2.9195, 2.9195, 4.132273], [2.9195, 0.0, 2.066137], [0.0, 2.9195, 2.066137], [2.9195, 0.0, 6.19841], [0.0, 2.9195, 6.19841]]}, "structure_after_relaxing_A": {"symbols": ["O", "O", "O", "O", "O", "O", "O", "O", "O", "O", "O", "O", "Sn", "Sn", "Sn", "Sn", "Ba", "Ba", "Ba", "Ba"], "cell": [[5.839, 0.0, 0.0], [0.0, 5.839, 0.0], [0.0, 0.0, 8.265329]], "positions": [[1.459652, 1.459861, 8.26521], [4.379152, 1.459639, 0.000119], [1.459848, 4.379361, 8.26521], [4.379348, 4.379139, 0.000119], [0.000315, 0.000118, 2.066332], [2.919185, 2.919618, 2.066332], [1.459652, 1.459861, 4.132784], [4.379152, 1.459639, 4.132545], [1.459848, 4.379361, 4.132784], [4.379348, 4.379139, 4.132545], [5.838685, -0.000118, 6.198997], [2.919815, 2.919382, 6.198997], [-0.0, 0.0, -0.0], [2.9195, 2.9195, -0.0], [0.0, 0.0, 4.132664], [2.9195, 2.9195, 4.132664], [2.919595, 0.000166, 2.066332], [-9.5e-05, 2.919666, 2.066332], [2.919405, -0.000166, 6.198997], [9.5e-05, 2.919334, 6.198997]]}}, {"material": "LaInO₃", "is_an_ordered_model_of_an_alloy": false, "strains_along_the_cell_vectors_in_the_plane_percent": [0.0, 0.0], "principal_strains_in_the_plane_percent": [-0.0, -0.0], "strain_along_the_growth_percent": -0.03, "mean_bonds_A": {"In–O": 2.169}, "mean_B_O_B_angles_degrees": {"in the plane": 145.2, "across the plane": 142.3}, "electronic_permittivity_r2scan": 4.48, "share_of_exact_exchange": 0.223, "orbitals_of_the_edges_r2scan": {"valence": {"O 2p": 0.937, "In 4d": 0.052, "La 4f": 0.008}, "conduction": {"O 2s": 0.246, "O 2p": 0.161, "In 5s": 0.34, "La 5s": 0.021, "La 6s": 0.221, "La 4f": 0.008}}, "gap_eV": {"r²SCAN": 3.483, "HSE06": 4.299, "dielectric-dependent hybrid": 4.78, "that hybrid with spin–orbit coupling": 4.78}, "structure_before_relaxing_A": {"symbols": ["O", "O", "O", "O", "O", "O", "O", "O", "O", "O", "O", "O", "In", "In", "In", "In", "La", "La", "La", "La"], "cell": [[5.839, 0.0, 0.0], [0.0, 5.839, 0.0], [0.0, 0.0, 8.257]], "positions": [[1.313775, 1.605725, -0.20644], [4.233275, 1.313775, 0.20644], [1.605725, 4.525225, -0.20644], [4.525225, 4.233275, 0.20644], [0.291929, 0.0, 2.06425], [2.627571, 2.9195, 2.06425], [1.313775, 1.605725, 4.33494], [4.233275, 1.313775, 3.92206], [1.605725, 4.525225, 4.33494], [4.525225, 4.233275, 3.92206], [-0.291929, 0.0, 6.19275], [3.211429, 2.9195, 6.19275], [0.0, 0.0, 0.0], [2.9195, 2.9195, 0.0], [0.0, 0.0, 4.1285], [2.9195, 2.9195, 4.1285], [2.9195, 0.0, 2.06425], [0.0, 2.9195, 2.06425], [2.9195, 0.0, 6.19275], [0.0, 2.9195, 6.19275]]}, "structure_after_relaxing_A": {"symbols": ["O", "O", "O", "O", "O", "O", "O", "O", "O", "O", "O", "O", "In", "In", "In", "In", "La", "La", "La", "La"], "cell": [[5.839, 0.0, 0.0], [0.0, 5.839, 0.0], [0.0, 0.0, 8.254455]], "positions": [[1.163292, 1.755191, 7.760958], [4.082792, 1.164309, 0.493497], [1.756208, 4.674691, 7.760958], [4.675708, 4.083809, 0.493497], [0.657483, 0.253598, 2.063614], [2.262017, 3.173098, 2.063614], [1.163292, 1.755191, 4.620725], [4.082792, 1.164309, 3.63373], [1.756208, 4.674691, 4.620725], [4.675708, 4.083809, 3.63373], [5.181517, -0.253598, 6.190842], [3.576983, 2.665902, 6.190842], [0.0, 0.0, 0.0], [2.9195, 2.9195, 0.0], [0.0, 0.0, 4.127228], [2.9195, 2.9195, 4.127228], [2.993059, -0.274889, 2.063614], [-0.073559, 2.644611, 2.063614], [2.845941, 0.274889, 6.190842], [0.073559, 3.194389, 6.190842]]}}], "superlattice": {"thicknesses_A": {"BaSnO₃": 22.7, "LaInO₃": 26.8}, "atoms_held": [1, 3, 6, 8, 11, 14, 17, 20, 23, 26, 29, 31, 34, 36, 39, 42, 45, 48, 51, 53, 56, 59, 63, 66, 70, 73, 76, 79, 82, 85, 89, 92, 95, 98, 102, 105, 108, 111, 115, 118], "structure_before_relaxing_A": {"symbols": ["O", "O", "O", "O", "O", "O", "O", "O", "O", "O", "O", "O", "O", "O", "O", "O", "O", "O", "O", "O", "O", "O", "O", "O", "O", "O", "O", "O", "O", "O", "O", "O", "O", "Sn", "Sn", "Sn", "Sn", "Sn", "Sn", "Sn", "Sn", "Sn", "Sn", "Sn", "Ba", "Ba", "Ba", "Ba", "Ba", "Ba", "Ba", "Ba", "Ba", "Ba", "Ba", "O", "O", "O", "O", "O", "O", "O", "O", "O", "O", "O", "O", "O", "O", "O", "O", "O", "O", "O", "O", "O", "O", "O", "O", "O", "O", "O", "O", "O", "O", "O", "O", "O", "O", "O", "O", "O", "O", "O", "In", "In", "In", "In", "In", "In", "In", "In", "In", "In", "In", "In", "In", "La", "La", "La", "La", "La", "La", "La", "La", "La", "La", "La", "La", "La"], "cell": [[5.839, 0.0, 0.0], [0.0, 5.839, 0.0], [0.0, 0.0, 49.556634]], "positions": [[1.459652, 1.459861, 49.556515], [1.459652, 1.459861, 8.26521], [1.459652, 1.459861, 16.530539], [4.379152, 1.459639, 8.265448], [4.379152, 1.459639, 16.530777], [1.459848, 4.379361, 49.556515], [1.459848, 4.379361, 8.26521], [1.459848, 4.379361, 16.530539], [4.379348, 4.379139, 8.265448], [4.379348, 4.379139, 16.530777], [0.000315, 0.000118, 2.066332], [0.000315, 0.000118, 10.331661], [0.000315, 0.000118, 18.59699], [2.919185, 2.919618, 2.066332], [2.919185, 2.919618, 10.331661], [2.919185, 2.919618, 18.59699], [1.459652, 1.459861, 4.132784], [1.459652, 1.459861, 12.398113], [1.459652, 1.459861, 20.663442], [4.379152, 1.459639, 4.132545], [4.379152, 1.459639, 12.397874], [4.379152, 1.459639, 20.663203], [1.459848, 4.379361, 4.132784], [1.459848, 4.379361, 12.398113], [1.459848, 4.379361, 20.663442], [4.379348, 4.379139, 4.132545], [4.379348, 4.379139, 12.397874], [4.379348, 4.379139, 20.663203], [5.838685, 5.838882, 6.198997], [5.838685, 5.838882, 14.464326], [2.919815, 2.919382, 6.198997], [2.919815, 2.919382, 14.464326], [2.919815, 2.919382, 22.729655], [0.0, 0.0, 0.0], [0.0, 0.0, 8.265329], [0.0, 0.0, 16.530658], [2.9195, 2.9195, 8.265329], [2.9195, 2.9195, 16.530658], [0.0, 0.0, 4.132664], [0.0, 0.0, 12.397993], [0.0, 0.0, 20.663322], [2.9195, 2.9195, 4.132664], [2.9195, 2.9195, 12.397993], [2.9195, 2.9195, 20.663322], [2.919595, 0.000166, 2.066332], [2.919595, 0.000166, 10.331661], [2.919595, 0.000166, 18.59699], [5.838905, 2.919666, 2.066332], [5.838905, 2.919666, 10.331661], [5.838905, 2.919666, 18.59699], [2.919405, 5.838834, 6.198997], [2.919405, 5.838834, 14.464326], [9.5e-05, 2.919334, 6.198997], [9.5e-05, 2.919334, 14.464326], [9.5e-05, 2.919334, 22.729655], [1.163292, 1.755191, 24.299771], [1.163292, 1.755191, 32.554226], [1.163292, 1.755191, 40.808681], [4.082792, 1.164309, 25.286765], [4.082792, 1.164309, 33.54122], [4.082792, 1.164309, 41.795675], [4.082792, 1.164309, 0.493497], [1.756208, 4.674691, 24.299771], [1.756208, 4.674691, 32.554226], [1.756208, 4.674691, 40.808681], [4.675708, 4.083809, 25.286765], [4.675708, 4.083809, 33.54122], [4.675708, 4.083809, 41.795675], [4.675708, 4.083809, 0.493497], [0.657483, 0.253598, 26.856882], [0.657483, 0.253598, 35.111337], [0.657483, 0.253598, 43.365792], [2.262017, 3.173098, 26.856882], [2.262017, 3.173098, 35.111337], [2.262017, 3.173098, 43.365792], [1.163292, 1.755191, 29.413993], [1.163292, 1.755191, 37.668448], [1.163292, 1.755191, 45.922903], [4.082792, 1.164309, 28.426998], [4.082792, 1.164309, 36.681453], [4.082792, 1.164309, 44.935908], [1.756208, 4.674691, 29.413993], [1.756208, 4.674691, 37.668448], [1.756208, 4.674691, 45.922903], [4.675708, 4.083809, 28.426998], [4.675708, 4.083809, 36.681453], [4.675708, 4.083809, 44.935908], [5.181517, 5.585402, 22.729655], [5.181517, 5.585402, 30.98411], [5.181517, 5.585402, 39.238565], [5.181517, 5.585402, 47.49302], [3.576983, 2.665902, 30.98411], [3.576983, 2.665902, 39.238565], [3.576983, 2.665902, 47.49302], [0.0, 0.0, 24.793268], [0.0, 0.0, 33.047723], [0.0, 0.0, 41.302178], [2.9195, 2.9195, 24.793268], [2.9195, 2.9195, 33.047723], [2.9195, 2.9195, 41.302178], [2.9195, 2.9195, -0.0], [0.0, 0.0, 28.920496], [0.0, 0.0, 37.174951], [0.0, 0.0, 45.429406], [2.9195, 2.9195, 28.920496], [2.9195, 2.9195, 37.174951], [2.9195, 2.9195, 45.429406], [2.993059, 5.564111, 26.856882], [2.993059, 5.564111, 35.111337], [2.993059, 5.564111, 43.365792], [5.765441, 2.644611, 26.856882], [5.765441, 2.644611, 35.111337], [5.765441, 2.644611, 43.365792], [2.845941, 0.274889, 22.729655], [2.845941, 0.274889, 30.98411], [2.845941, 0.274889, 39.238565], [2.845941, 0.274889, 47.49302], [0.073559, 3.194389, 30.98411], [0.073559, 3.194389, 39.238565], [0.073559, 3.194389, 47.49302]]}, "structure_after_relaxing_A": {"symbols": ["O", "O", "O", "O", "O", "O", "O", "O", "O", "O", "O", "O", "O", "O", "O", "O", "O", "O", "O", "O", "O", "O", "O", "O", "O", "O", "O", "O", "O", "O", "O", "O", "O", "Sn", "Sn", "Sn", "Sn", "Sn", "Sn", "Sn", "Sn", "Sn", "Sn", "Sn", "Ba", "Ba", "Ba", "Ba", "Ba", "Ba", "Ba", "Ba", "Ba", "Ba", "Ba", "O", "O", "O", "O", "O", "O", "O", "O", "O", "O", "O", "O", "O", "O", "O", "O", "O", "O", "O", "O", "O", "O", "O", "O", "O", "O", "O", "O", "O", "O", "O", "O", "O", "O", "O", "O", "O", "O", "O", "In", "In", "In", "In", "In", "In", "In", "In", "In", "In", "In", "In", "In", "La", "La", "La", "La", "La", "La", "La", "La", "La", "La", "La", "La", "La"], "cell": [[5.839, 0.0, 0.0], [0.0, 5.839, 0.0], [0.0, 0.0, 49.556634]], "positions": [[1.198147, 1.638413, 49.12326], [1.459652, 1.459861, 8.26521], [1.461093, 1.456374, 16.485194], [4.379152, 1.459639, 8.265448], [4.382118, 1.468298, 16.59011], [1.619547, 4.646908, 49.121187], [1.459848, 4.379361, 8.26521], [1.448541, 4.371799, 16.468803], [4.379348, 4.379139, 8.265448], [4.372586, 4.381905, 16.578335], [0.188296, 0.027638, 2.039657], [0.000315, 0.000118, 10.331661], [0.148723, -0.016817, 18.598089], [2.745087, 2.934963, 2.098409], [2.919185, 2.919618, 10.331661], [2.749475, 2.945151, 18.600005], [1.487128, 1.419488, 4.220848], [1.459652, 1.459861, 12.398113], [1.463424, 1.458521, 20.849504], [4.398876, 1.464361, 4.0718], [4.379152, 1.459639, 12.397874], [4.339821, 1.428062, 20.450157], [1.425922, 4.34889, 4.218408], [1.459848, 4.379361, 12.398113], [1.560851, 4.495801, 20.913492], [4.369805, 4.392121, 4.069556], [4.379348, 4.379139, 12.397874], [4.41088, 4.358445, 20.485024], [5.790643, 5.837203, 6.205064], [5.838685, 5.838882, 14.464326], [2.967287, 2.918669, 6.198443], [2.919815, 2.919382, 14.464326], [3.209645, 2.712555, 22.651394], [-0.051585, 0.023272, -0.042337], [0.0, 0.0, 8.265329], [0.009692, -0.001951, 16.530698], [2.9195, 2.9195, 8.265329], [2.902959, 2.922563, 16.528559], [0.014319, -0.006148, 4.132072], [0.0, 0.0, 12.397993], [-0.024881, 0.012561, 20.664311], [2.905174, 2.913227, 4.132112], [2.9195, 2.9195, 12.397993], [2.945036, 2.945994, 20.654337], [2.925156, -0.02653, 2.10848], [2.919595, 0.000166, 10.331661], [2.918983, 0.003386, 18.586912], [5.833859, 2.887773, 2.105768], [5.838905, 2.919666, 10.331661], [5.826568, 2.914122, 18.569643], [2.92334, 5.834972, 6.20383], [2.919405, 5.838834, 14.464326], [-0.003521, 2.915545, 6.203485], [9.5e-05, 2.919334, 14.464326], [0.031088, 3.00191, 22.737263], [1.270622, 1.672513, 24.496951], [1.163292, 1.755191, 32.554226], [1.165946, 1.759425, 40.804855], [4.140855, 1.154953, 25.147413], [4.082792, 1.164309, 33.54122], [4.092879, 1.185316, 41.808158], [4.123295, 1.155988, 0.110233], [1.904058, 4.749795, 24.369962], [1.756208, 4.674691, 32.554226], [1.752784, 4.678236, 40.804207], [4.712144, 4.075823, 25.236861], [4.675708, 4.083809, 33.54122], [4.66395, 4.105239, 41.812092], [4.708696, 4.137399, 0.11145], [0.66415, 0.217576, 26.89119], [0.657483, 0.253598, 35.111337], [0.666468, 0.267321, 43.351428], [2.293335, 3.199939, 26.873622], [2.262017, 3.173098, 35.111337], [2.254301, 3.186033, 43.353977], [1.183426, 1.749101, 29.41148], [1.163292, 1.755191, 37.668448], [1.148156, 1.772595, 45.91747], [4.102182, 1.174304, 28.381406], [4.082792, 1.164309, 36.681453], [4.078275, 1.163743, 44.948987], [1.75745, 4.659727, 29.446813], [1.756208, 4.674691, 37.668448], [1.770604, 4.699013, 45.915218], [4.699105, 4.076137, 28.412765], [4.675708, 4.083809, 36.681453], [4.690764, 4.082343, 44.965017], [5.373288, 5.841562, 22.668096], [5.178329, 5.587472, 30.983979], [5.181517, 5.585402, 39.238565], [5.277723, 5.665336, 47.476781], [3.591682, 2.660229, 30.985452], [3.576983, 2.665902, 39.238565], [3.486658, 2.717719, 47.447707], [0.081752, -0.046704, 24.810608], [0.0, 0.0, 33.047723], [0.000908, 0.007688, 41.296273], [2.927839, 2.915681, 24.817914], [2.9195, 2.9195, 33.047723], [2.918099, 2.927719, 41.296286], [2.949153, 2.963087, -0.024115], [0.004913, -0.006776, 28.927719], [0.0, 0.0, 37.174951], [0.026122, 0.007847, 45.404582], [2.945465, 2.93005, 28.924213], [2.9195, 2.9195, 37.174951], [2.891577, 2.930793, 45.404769], [3.011827, 5.587401, 26.802835], [2.993059, 5.564111, 35.111337], [3.001478, 5.574264, 43.36685], [5.810606, 2.624853, 26.845631], [5.765441, 2.644611, 35.111337], [5.755292, 2.651736, 43.367648], [2.928343, 0.226442, 22.749395], [2.84354, 0.27627, 30.981805], [2.845941, 0.274889, 39.238565], [2.870848, 0.286711, 47.500282], [0.089763, 3.195434, 30.973513], [0.073559, 3.194389, 39.238565], [0.012902, 3.177795, 47.496088]]}}, "run_times": ["r²SCAN relaxation of a strained layer in the DFT code, 4 runs (20 atoms): 38 to 165 s each on 16 vCPUs (AMD EPYC, Intel Xeon).", "r²SCAN bands and permittivity of a strained layer in the DFT code, 2 runs (20 atoms): 61 to 116 s each on 16 vCPUs (AMD EPYC, Intel Xeon).", "r²SCAN, HSE06, dielectric-dependent hybrid and spin–orbit levels of a strained layer in the DFT code, 2 runs (20 atoms): 182 to 256 s each on 16 vCPUs (AMD EPYC, Intel Xeon).", "r²SCAN relaxation of the superlattice (120 atoms): 286 s on 16 vCPUs (AMD EPYC)."]}